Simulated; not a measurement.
{"formula": "La6BiAs2S3", "space_group": "C2/m", "property": "optical response and colour of a metal", "method": {"name": "r²SCAN+rVV10", "program": "dft", "known_error": "In our tests on 21 metals, its reflectance near 633 nm missed the measured one by 4 percentage points in the median, but by 19 to 28 in copper, TiN and AuAl₂, and in an earlier test by 38 in VN."}, "notes": ["The spectrum is that of independent particles, without local fields or spin–orbit coupling. The free electrons' damping isn't calculated, but taken as 0.1 eV. The transitions between bands are smeared by 0.1 eV, and their lifetimes, which would smooth peaks and dips, are left out.", "A reflectance is a flat surface's at normal incidence, and the colour is that of its mirror reflection in daylight. They and ε are means over polarisations. The film is free-standing and has that mean ε, and the sunlight is AM1.5G. The sphere is far smaller than the wavelength, and a value for a range is a mean over photon energy.", "r²SCAN+rVV10 misplaces the f levels of La, so the transitions from or to them are unreliable.", "The lowest plasmon is taken as the first energy at which ε₁ rises through zero with an ε₂ under 2, or under 5 if that zero is sharp. The strongest peak of energy loss can lie far higher."], "values": {"unscreened_plasma_energy_of_free_electrons_eV": 3.27, "least_unscreened_plasma_energy_over_polarisations_eV": 2.93, "polarisation_of_plasmon_and_onset": "in the direction in which the crystal conducts best", "lowest_plasmon_eV": 1.37, "interband_onset_eV": null, "width_of_clear_window_above_plasmon_eV": 0.09, "reflectance_percent": {"450 nm": 29, "550 nm": 28, "633 nm": 23, "650 nm": 22}, "permittivity_at_633_nm": {"ε1": 6.5, "ε2": 3.6}, "interband_ε2": {"0.5 eV": 20, "0.75 eV": 5.8, "1 eV": 2.7, "1.25 eV": 1.6, "1.5 eV": 1.5, "2 eV": 3.7, "3 eV": 6.5, "5 eV": 7.0}, "colour_CIELAB": {"L*": 59, "a*": -4, "b*": -3, "C*": 5}, "sunlight_absorbed_by_an_opaque_piece_percent": 62, "daylight_through_a_10_nm_film_percent": 57, "width_of_hyperbolic_range_eV": 0.0, "absorption_of_a_small_sphere_in_water_um2_per_um3": {"400 to 700 nm": 11, "700 to 1350 nm": 18}, "mean_interband_ε2_from_800_to_2500_nm": 4.5}, "structure": {"cell": {"a": 18.75, "b": 4.323, "c": 8.622, "beta": 102.53}, "sites": [["La", "4i", 0.1668, 0, 0.5838], ["La", "4i", 0.1735, 0, 0.0878], ["La", "4i", 0.4996, 0, 0.7305], ["Bi", "2a", 0, 0, 0], ["As", "4i", 0.3325, 0, 0.6657], ["S", "2c", 0, 0, 0.5], ["S", "4i", 0.3348, 0, 0.1677]], "relaxed_in": "r²SCAN+rVV10", "starting_structure": "a calculated one from the Alexandria database"}, "ground_state": {"method": "r²SCAN+rVV10", "program": "dft", "energy_above_hull_meV_per_atom": 41, "magnetic_order": "none"}, "notes_on_the_results": {"notes": ["The free electrons' plasma energy is 3.27 eV (3.7 at 14° from a, 3.2 along b and 2.9 at 26° from c). The plasmon is given for light polarised in the direction in which the crystal conducts best. With the transitions between bands, the lowest plasmon lies at 1.37 eV, where that polarisation's ε₁ rises through zero and ε₂, with the free electrons' part, is 1.5.", "Up to 8 eV, the mean ε₂ of the transitions between bands has a local peak of 8.3 at 6.2 eV. For light polarised in the direction in which the crystal conducts best, the ε₂ of the transitions between bands is already over 1 at 0.3 eV, the lowest energy that is looked at, so no onset is given. It stays under 1 from the plasmon up to 1.46 eV, which is a clear window of 0.09 eV, less than the transitions are smeared by.", "At 633 nm, depending on the polarisation, the reflectance runs from 22 to 25%, a contrast of 3 points.", "Between 0.5 and 5 eV, a small sphere of it in water absorbs with its most prominent peak at 1.22 eV, where its cross-section for each volume is 57 μm² per μm³ and ε is −3.1 + 2.0i for the polarisation that absorbs most. The sphere's plasmon needs ε₁ near −3.5 and a small ε₂.", "From 6.47 eV to 6.93 eV, ε₁ is negative for one polarisation and positive for another. But to count as hyperbolic it has to be larger in size than ε₂ in both, and no such range is 0.05 eV wide. Within that stretch it comes nearest at 6.70 eV, where ε is −0.69 + 8.0i at 43° from a and 0.64 + 7.3i at 30° from c."]}, "run_times": {"this_property": ["r²SCAN+rVV10 single point with independent-particle optics (12 atoms, 200 k-points, 100-point k-mesh for the optics, 231 bands, k·p interpolation between the k-points): 96 s on 16 vCPUs (AMD EPYC)."]}}